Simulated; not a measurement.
{"formula": "In2AlAsSe3", "space_group": "Cm", "property": "spin–orbit splittings at the band edges", "method": {"name": "r²SCAN with spin–orbit coupling", "program": "dft", "known_error": "In our tests on 11 semiconductors with no atom heavier than tellurium, r²SCAN's split-off energies were typically 5% under the measured ones (in Carrier and Wei, arXiv:cond-mat/0403409), while its gaps are usually too narrow, and its spin splittings have had only one test against measurement (Sakano et al., arXiv:1205.3005)."}, "notes": ["The bands, and so the gap, were made self-consistent with spin–orbit coupling, with no atom moved.", "Coordinates of k are in the reciprocal axes of the conventional cell."], "caution": "The crystal's structure or ground state is in some doubt; see the notes after the results.", "structure": {"cell": {"a": 13.566, "b": 4.05, "c": 7.021, "beta": 99.1}, "sites": [["In", "2a", 0, 0, 0], ["In", "2a", 0.2593, 0, 0.727], ["Al", "2a", 0.4927, 0, 0.4939], ["As", "2a", 0.0625, 0, 0.6678], ["Se", "2a", 0.3204, 0, 0.4061], ["Se", "2a", 0.5778, 0, 0.211], ["Se", "2a", 0.8061, 0, 0.9679]], "relaxed_in": "r²SCAN+rVV10", "starting_structure": "a calculated one, made by putting other elements into a structure from the Materials Project or the Crystallography Open Database and relaxing it with the learned potential PET-OMat"}, "values": {"r²SCAN_gap_without_the_coupling_eV": 0.94, "r²SCAN_gap_with_the_coupling_eV": 0.93, "valence_top_at": "near k = (0.58, 0, −0.08)", "conduction_bottom_at": "Γ", "valence_spin_splitting_meV": 1, "conduction_spin_splitting_meV": 0, "conduction_spin_splitting_coefficient_α_eV_Å": 0.14}, "ground_state": {"method": "r²SCAN+rVV10", "program": "dft", "energy_above_hull_meV_per_atom": 34, "magnetic_order": "none"}, "notes_on_the_results": {"notes": ["Without the coupling, neither edge is a threefold level that lies clear of the other bands, so no split-off energy is given.", "Spins at the valence edge: the band's two branches lie within 1 meV of each other. The edge is a valley away from the k-points at which time reversal makes them meet, so it has no linear coefficient. Of such points the band comes nearest to the edge at Γ, 0.6 meV lower, near which its branches part by 2αk, with α of 0.11 eV Å along [0 1 0] and next to nothing across it.", "Spins at the conduction edge: the band's two branches lie within 1 meV of each other. Near Γ they part by 2αk, with a linear coefficient α of 0.14 eV Å roughly along [0 0 1], 0.08 along [0 1 0], and next to nothing at right angles to both. The spins mix Rashba's pattern with Dresselhaus's. Their component along any one axis makes up at most 74% of their squared length, with each direction of k weighted by its splitting squared. Rashba's pattern makes up 77% of the spins' squared length, with the same weights.", "The remaining notes are on the crystal's structure and ground state.", "At its size, the gap in r²SCAN+rVV10 is typically 20 to 40% too narrow, by our tests, and can be under half the real one."]}, "run_times": {"this_property": ["r²SCAN single point, 2 runs (7 atoms): 17 s (225 k-points) and 18 s (60 k-points) on 4 vCPUs (Intel Xeon).", "r²SCAN single point with band energies (7 atoms, 128 k-points, bands at 181 k-points): 18 s on 16 vCPUs (Intel Xeon).", "r²SCAN single point with band energies (7 atoms, 128 k-points, bands at 15 k-points): 33 s on 4 vCPUs (Intel Xeon).", "r²SCAN+SOC single point with band energies (7 atoms, 80 k-points, with a search for the band edges over many further k-points): 33 s on 16 vCPUs (AMD EPYC).", "Together these used 18 vCPU-minutes."]}}